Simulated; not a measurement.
{"what": "Modifying a surface, as before an etch: O replaced by 2 F, on bare hexagonal La₂O₃(0001)", "coverage": "4 exchanges in the cell, which is 3.3 per nm², or 4/9 for each (1×1) cell of the unreconstructed face", "series": "The coverage changes, through 1, 2, 4, 7 and 9 in the cell.", "method": "Plane-wave PAW DFT in our DFT code, with a smooth cutoff centred on 570 eV, a Γ-centred 2×2 mesh, a dipole correction, and Gaussian smearing of 0.02 eV, extrapolated to zero. Slabs and gases were relaxed in r²SCAN+rVV10. RPBE, rev-vdW-DF2 and HSE06 are single points on the r²SCAN+rVV10 structures and lattice, and of those only rev-vdW-DF2 has dispersion. The cell keeps the untreated lattice, so a modified layer can be strained. Energies have no zero-point, thermal or spin–orbit terms, and none is a barrier. Each slab's energy had a search for lower electronic states, spin-polarised ones included (a lighter one in HSE06). Each gas is the lowest of a few shapes, in each functional's own lowest spin, which needn't be the measured ground state.", "starting_surface": "La₃₆O₅₄, over 120.3 Å². The slab was cut from the bulk crystal, with 2 layers of five planes, of which the lowest is held. Its back is bare and relaxed.", "search": "Basin hopping with short anneals, on the learned potentials PET-MAD-XS and PET-MAD-S (1.6), which have no spin, tried 8,085 structures, with the added atoms on the surface, in its bonds and beneath it. From the lowest, 200 more were tried on another learned potential. The lowest structures at a neighbouring coverage (after a further search) and with other added elements were also tried here, first on a learned potential. The structure shown was missed by this coverage's own search, and found by a further search from a neighbouring coverage's lowest. The surface's own atoms could move, but none was added or lost beyond the exchange, which fixes only the net composition. A structure didn't count if a molecule had come off, if two like added atoms had bonded, if one lay among the held atoms, or if it stood over 6 Å above the starting top. DFT calculated 24 of them and relaxed 20, with PET-MAD-S choosing the optimiser's steps. The lowest in this cell needn't be the real surface's form, nor one that it can reach.", "known_errors": "This surface's values haven't been checked against measurements. On elemental metals, r²SCAN+rVV10 overbound 14 measured adatoms by a mean 12% of their bonds (0.41 eV), and RPBE erred by 5%. Against nine measured enthalpies of reactions among main-group gases, the bare electronic energies were off by a mean 2% (0.16 eV) in r²SCAN+rVV10, 8% in RPBE, 5% in rev-vdW-DF2 and 2% in HSE06. Against four of tungsten's fluorides, which also lack spin–orbit coupling, r²SCAN+rVV10 overbound by a mean 7% (0.9 eV). Removal energies haven't been checked against measurements, and aren't etch rates. They can jump by several eV between coverages, with how well the hole heals. Of about 1,600 whose remaining atoms another calculation also reached, a fifth were over 10% lower with the rest in its lowest known form. RPBE's removal energies can be far below the others'. In one test each on Si, TiN and HfO₂, relaxing the slabs in RPBE at its own volume raised them by 1, 5 and 19% (up to 0.65 eV), which closed under a fifth of that difference. A second search, twice as hard and from another seed, ended over 0.05 eV a cell above or below the first in 3 of 78 plain overlayers, and in 33 of 76 rebuilt layers. Those 33 differed by a median 3% of the mean reaction energy (0.04 eV), and four by over 10%. On the same structures and one k-point, VASP differed from our DFT code by a mean 0.7% in both 173 reaction energies (0.01 eV) and 100 removal energies (0.03 eV). Lower structures can still have been missed. A rebuilt layer's shift of levels depends on the structure that its search ended in, which all the methods share. In 76 such layers a second search moved it by a mean 22% (0.24 eV) in r²SCAN+rVV10, and by up to 2 eV, with a change of sign. It moved 78 plain overlayers' shifts by a mean 4%, and seven of those by 0.05 to 0.5 eV.", "lowest_structure_in_r²SCAN+rVV10": "Back bonds broken in the cell, besides those of the atoms that were exchanged: 26. Added atoms that lie beneath a neighbour: 0. Atoms other than H, N, O, S and halogens that lie over 1.2 Å from the starting places that they best match: 9 La (up to 2.4 Å). With so many moved, another matching of the atoms could give far fewer broken and new bonds. New bonds among the surface's own atoms: 11 La–O.", "reaction_energies_eV (negative is downhill)": [{"reaction": "O(surface) + 2 HF(g) → 2 F(surface) + H₂O(g)", "mean_from_the_starting_surface": {"r²SCAN+rVV10": -3.17, "RPBE": -2.99, "rev-vdW-DF2": -2.97, "HSE06": -3.27}, "methods_on_its_sign": "they agree", "mean_from_2_to_4_in_the_cell": {"r²SCAN+rVV10": -3.67, "RPBE": -3.86, "rev-vdW-DF2": -3.56, "HSE06": -4.05}}, {"reaction": "O(surface) + F₂(g) → 2 F(surface) + 1/2 O₂(g)", "mean_from_the_starting_surface": {"r²SCAN+rVV10": -6.31, "RPBE": -6.03, "rev-vdW-DF2": -5.97, "HSE06": -6.47}, "methods_on_its_sign": "they agree"}], "taking_off_an_atom": {"about": "The energy to take one atom of the surface into the gas, alone or with ligands from within 5 Å. PET-MAD-S ranked up to 12 unlike atoms that have enough within that reach, mostly with only their own and the nearest others, and DFT relaxed what the easiest of those left behind. That had no further search, so each value is an upper bound on its reaction's energy in this cell. A lone atom was taken from a modified site. Bonds and moves are net changes, since a like atom can drop into the hole. Only these products were tried.", "from_this_surface": [{"leaves_as": "LaF₃(g)", "its_unpaired_electrons_in_r²SCAN+rVV10": 0, "energy_eV": {"r²SCAN+rVV10": 7.75, "RPBE": 5.31, "rev-vdW-DF2": 7.04, "HSE06": 6.68}, "methods_on_the_sign": "they agree", "bonds_cut": {"La–O": 3, "La–F": 6}, "its_ligands": "It had 3 of its 3 ligands already.", "atoms_tried": 8, "largest_move_of_the_rest_Å": 0.53}]}, "the_modified_layer": {"about": "All in r²SCAN+rVV10, as means over each group. For the surface's own atoms, two numbers are the values before and after the modification. Bonds are judged by distance. A back bond joins two of the starting surface's atoms, other than H and terminal groups, and counts as broken once it's 25% longer or another atom has gone into it. ICOHP (more negative for a stronger covalent bond, and not a bond energy) and the bond order ICOBI come from our DFT code's own, still provisional projection, and compare only between bonds of the same elements. Bader's charges are left out where their basins are in doubt. Löwdin's depend on the projection, and show only trends.", "added_atoms": [{"atoms": "8 F, bonded to 3 La", "height_over_those_Å": 1.08, "Bader_charge_e": -0.84, "Löwdin_charge_e": -0.5, "F–La": {"length_Å": 2.537, "range_Å": [2.5, 2.59], "ICOHP_eV": -2.41, "ICOBI": 0.27}}], "lowest_and_highest_added_atom_over_the_starting_top_Å": [0.8, 1.04], "mean_distance_to_the_nearest_like_added_atom_Å": {"F": 3.74}, "the_surface's_atoms": [{"atoms": "3 La, bonded to 2 F of the added atoms", "rise_Å": 0.57, "Bader_charge_e": [2.09, 2.15], "change_of_Löwdin_charge_e": 0.05, "back_bonds_an_atom": {"before": 6.0, "kept": 3.3, "broken": 1.7, "lost_in_the_exchange": 1.0, "new": {"O": 0.7}}, "kept_back_bonds": {"to": "O", "length_Å": [2.535, 2.39], "ICOHP_eV": [-3.24, -4.06], "ICOBI": [0.497, 0.604]}}, {"atoms": "6 La, bonded to 3 F of the added atoms", "rise_Å": 0.43, "Bader_charge_e": [2.09, 2.17], "change_of_Löwdin_charge_e": 0.07, "back_bonds_an_atom": {"before": 6.0, "kept": 2.7, "broken": 1.8, "lost_in_the_exchange": 1.5, "new": {"O": 0.8}}, "kept_back_bonds": {"to": "O", "length_Å": [2.604, 2.364], "ICOHP_eV": [-2.75, -4.33], "ICOBI": [0.429, 0.646]}}], "broken_back_bonds_in_the_cell": 26}, "levels_eV": {"about": "The edges are the highest filled and lowest empty levels on the mesh, from the vacuum over the top face. The whole slab's are often states of its untreated back, so the upper half's take only levels with a third or more of their weight above about the starting slab's middle, and can jump by 1 eV or more as a level crosses that share. They are a thin slab's, which may be surface states, and aren't the bulk's ionisation energy or electron affinity.", "edges": {"r²SCAN+rVV10": {"before": {"whole_slab": [-5.77, -1.34], "upper_half": [-5.77, -1.35]}, "after": {"whole_slab": [-5.42, -1.76], "upper_half": [-5.42, -1.76]}}, "HSE06": {"before": {"whole_slab": [-6.39, -1.05], "upper_half": [-6.39, -1.05]}, "after": {"whole_slab": [-6.0, -1.35], "upper_half": [-6.01, -1.35]}}}, "rise_of_the_vacuum_level_over_the_held_atoms'_potential": {"r²SCAN+rVV10": -0.39, "RPBE": -0.29, "rev-vdW-DF2": -0.36, "HSE06": -0.42}}, "other_structures": {"others_that_r²SCAN+rVV10_relaxed_to_within_0.01_to_0.2_eV_a_cell": 3, "some_with_other_sites_or_bonds (which needn't be the next lowest)": [{"r²SCAN+rVV10_energy_above_this_one_eV_a_cell": 0.7, "added_atoms": "8 F bonded to 3 La. Broken bonds of the surface's own: 0. New ones: 6."}, {"r²SCAN+rVV10_energy_above_this_one_eV_a_cell": 0.78, "added_atoms": "7 F bonded to 3 La; 1 F bonded to 3 La, with at least one of those over 0.6 Å above it. Broken bonds of the surface's own: 4. New ones: 8."}]}, "structure": {"about": "Relaxed in r²SCAN+rVV10, in Cartesian Å, and without its 54 deepest atoms.", "cell": [[11.786, 0.0, 0.0], [-5.893, 10.207, 0.0], [0.0, 0.0, 30.0]], "added": ["F -2.01 8.07 13.31", "F 5.84 1.07 13.31", "F 2.05 7.94 13.30", "F 5.77 7.84 13.26", "F 7.98 4.51 13.25", "F 2.05 1.13 13.10", "F 3.88 4.63 13.10", "F -0.08 4.46 13.08"], "others": ["O 9.76 1.17 13.12", "La 11.65 0.04 12.38", "La 7.93 0.05 12.34", "La 5.91 3.39 12.31", "La -0.02 6.86 12.30", "La -3.93 6.83 12.25", "La 9.81 3.26 11.99", "La 3.94 0.01 11.92", "La 3.89 6.83 11.91", "La 1.95 3.40 11.90", "O 4.13 2.38 11.33", "O 1.74 5.81 11.31", "O 0.14 8.96 11.29", "O 0.04 2.03 11.28", "O -4.14 8.91 11.26", "O 6.12 5.53 11.26", "O 7.61 2.16 11.24", "O 3.90 9.22 11.24", "O -1.98 6.07 11.22", "O -1.96 3.43 9.76", "O 3.89 0.00 9.73", "O 3.95 6.76 9.72", "O 1.97 3.41 9.70", "La -0.01 2.40 8.75", "La 3.82 2.20 8.74", "La 2.07 5.61 8.73", "La -1.98 5.56 8.72", "La -0.11 9.15 8.72", "La -3.84 9.11 8.71", "La 7.97 2.32 8.71", "La 3.91 8.94 8.71", "La 5.81 5.72 8.70"]}, "run_times": ["r²SCAN+rVV10 relaxation of the starting surface in our DFT code, with other functionals' single points (90 atoms): 2,592 s on 16 vCPUs (Intel Xeon).", "r²SCAN+rVV10 relaxations of a gas in our DFT code, with other functionals' single points, 5 runs (2 to 4 atoms): 143 to 1,851 s each on 8 vCPUs (AMD EPYC, Intel Xeon).", "relaxations with the treatment undone, on the learned potential PET-MAD-S (1.6): 156 s on 16 vCPUs (AMD EPYC 9755).", "HSE06 single points in our DFT code, from r²SCAN+rVV10's states, 2 runs (90 to 94 atoms): 48 to 66 s each on one H100.", "basin hopping on the learned potentials PET-MAD-XS and PET-MAD-S (1.6), 3 runs (94 atoms): 1,154 to 1,739 s each on 16 vCPUs (AMD EPYC, Intel Xeon).", "random changes to structures, with no calculation: 6 s on 4 vCPUs (Intel Xeon).", "relaxations with a learned potential, and not DFT, 4 runs (94 atoms): 1 to 22 s each on one shared H100.", "r²SCAN+rVV10 relaxations of a coverage's candidates in our DFT code, with other functionals' single points, 2 runs (94 atoms): 724 to 4,250 s each on 16 vCPUs (AMD EPYC, Intel Xeon).", "r²SCAN+rVV10 relaxations of the surfaces that products leave behind, in our DFT code, with other functionals' single points (90 atoms): 813 s on 16 vCPUs (AMD EPYC)."]}